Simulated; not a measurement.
{"series": "decomposition of an adsorbed fragment, as the site changes (reaction: SiH₂CH₃* → SiH₂* + CH₃*; crystal: Ge; face: (001)-2×1; cover of the other sites: none; other atom's group: H)", "what_changes": "the site", "about": "These values are gathered from the members' own records, and the series may have further members that aren't given here. A pair of members is compared in the methods that have both. The methods disagree on it if two put it in opposite orders, each by more than any stated margin, and it's otherwise too close to tell if one is within that margin. Signs are counted likewise. A percentage is null where the mean size is within the margin. Agreement between methods doesn't show that they're right.", "quantities": [{"quantity": "the reaction energy, in eV", "methods_and_checks": ["Plane-wave PAW DFT on slabs in the DFT code, with no zero-point terms. A learned potential proposed the structures, r²SCAN+rVV10 converged them, and any other method is a single point on those. This sort of step missed our check against measurements. Against a barrier that we estimated from the measured lifetime of SiH₃ on Si(001) and an assumed prefactor, with zero-point terms added and the lowest of our mechanisms, r²SCAN+rVV10 was 0.34 eV too low (36% of its size). On the same structures the error was 0.34 eV (37%) in HSE06-D3(BJ), 0.53 eV (56%) in rev-vdW-DF2, 0.40 eV (43%) in RPBE. RPBE has no dispersion term, so can put a state that dispersion binds, as it does a large adsorbed molecule, far too high. The methods' agreement is therefore also counted without it."], "members": [{"member": "at neighbouring atoms of two dimers in one row (Ge–SiH₂CH₃ and Ge–H)", "note": "Its own record lists a doubt.", "r²SCAN+rVV10": 0.06, "HSE06-D3(BJ)": 0.16, "rev-vdW-DF2": 0.44, "RPBE": 0.44}, {"member": "at the two atoms of one dimer (Ge–SiH₂CH₃ and Ge–H)", "note": "Its own record lists a doubt.", "r²SCAN+rVV10": -0.03, "HSE06-D3(BJ)": 0.03, "rev-vdW-DF2": 0.12, "RPBE": 0.12}], "agreement": {"margin": 0.03, "all methods but RPBE": {"on_each_member's_sign": {"agree": 1, "disagree": 0, "too_close_to_tell": 1}, "on_each_pair's_order": {"agree": 1, "disagree": 0}}, "all methods": {"on_each_member's_sign": {"agree": 1, "disagree": 0, "too_close_to_tell": 1}, "on_each_pair's_order": {"agree": 1, "disagree": 0}}, "HSE06-D3(BJ) against r²SCAN+rVV10": {"on_each_member's_sign": {"agree": 1, "disagree": 0, "too_close_to_tell": 1}, "on_each_pair's_order": {"agree": 1, "disagree": 0}, "mean_difference": 0.08, "mean_absolute_difference_as_percent_of_the_mean_size": 177.8, "mean_absolute_difference_in_changes_between_members_as_percent_of_their_mean_size": 44.4}, "rev-vdW-DF2 against r²SCAN+rVV10": {"on_each_member's_sign": {"agree": 1, "disagree": 0, "too_close_to_tell": 1}, "on_each_pair's_order": {"agree": 1, "disagree": 0}, "mean_difference": 0.265, "mean_absolute_difference_as_percent_of_the_mean_size": 588.9, "mean_absolute_difference_in_changes_between_members_as_percent_of_their_mean_size": 255.6}, "RPBE against r²SCAN+rVV10": {"on_each_member's_sign": {"agree": 1, "disagree": 0, "too_close_to_tell": 1}, "on_each_pair's_order": {"agree": 1, "disagree": 0}, "mean_difference": 0.265, "mean_absolute_difference_as_percent_of_the_mean_size": 588.9, "mean_absolute_difference_in_changes_between_members_as_percent_of_their_mean_size": 255.6}}}]}